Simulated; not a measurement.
{"formula": "Rb3Sn2I5Br2", "space_group": "I4/mmm", "property": "Bader charges", "method": {"name": "r²SCAN+rVV10, with Bader's analysis of the density", "program": "our DFT code", "known_error": "In our tests on over 100 crystals, our DFT code's and VASP's mean charges of an element differed by 0.01 e in the median, and by about 0.3 e at most, in perchlorates, where our DFT code's match a calculation with all the electrons."}, "notes": ["A Bader charge is not an oxidation state: in a salt it's usually smaller, and in an alloy it also counts how the atoms share the space.", "Our own script averages the atoms' charges, and gives any maximum of the density on a bond between two like atoms of a non-metal or metalloid to those atoms.", "The values leave out spin–orbit coupling.", "The remaining notes are on the crystal's structure and ground state.", "With spin–orbit coupling a gap in r²SCAN+rVV10 is usually too narrow, so it needn't be nearer the real one than the gap without."], "caution": "The crystal's structure or ground state is in some doubt; see the notes after the results.", "values": {"mean_charges_e": {"Rb": 0.88, "Sn": 1.01, "I": -0.64, "Br": -0.74}, "mean_basin_volumes_Å3": {"Rb": 33.9, "Sn": 23.2, "I": 53.7, "Br": 49.7}}, "structure": {"cell": {"a": 6.156, "c": 29.173}, "sites": [["Rb", "2a", 0, 0, 0], ["Rb", "4e", 0, 0, 0.1807], ["Sn", "4e", 0, 0, 0.3909], ["I", "2b", 0, 0, 0.5], ["I", "8g", 0, 0.5, 0.1031], ["Br", "4e", 0, 0, 0.2944]], "relaxed_in": "r²SCAN+rVV10", "starting_structure": "a calculated one from the Alexandria database"}, "ground_state": {"method": "r²SCAN+rVV10", "program": "our DFT code", "energy_above_hull_meV_per_atom": 79, "magnetic_order": "none"}, "notes_on_the_results": {"notes": ["The basins leave out 7% of the cell, where the density is under 0.001 electrons per bohr³.", "The remaining notes are on the crystal's structure and ground state.", "At its size, the gap in r²SCAN+rVV10 is typically 20 to 40% too narrow, by our tests, and can be under half the real one."]}, "run_times": {"this_property": ["Our DFT code, r²SCAN+rVV10 single point with Bader charges (12 atoms, 72 k-points): 46 s on 4 vCPUs (Intel Xeon)."]}}